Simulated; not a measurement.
{"formula": "K2Zn2Mo3O12", "space_group": "P2_1/c", "property": "orbital make-up of the electronic states", "method": {"name": "r²SCAN, with Löwdin's projections of the states", "program": "our DFT code", "known_error": "In our tests on 61 crystals, our DFT code and VASP agreed within 0.05 eV on a centre and 1 point on a share nine times in ten, but another choice of orbitals often changes a share by 10 to 60% of itself, and typically moves a centre by 0.1 eV, or by 0.3 for an early metal's d and 0.7 for a metal's p."}, "notes": ["Our DFT code projects the states on free atoms' orbitals, made orthogonal by Löwdin's method, and our own script averages over energy, so counts and shares are approximate.", "A shell's centre is the mean energy of the middle 80% of its filled states, over all its element's atoms, and its marks are the means around their 10% and 90% points. Its count includes its share of the bonds, so a formally empty shell has one too.", "What a shell has below the lowest energy that is counted, as in the 2s bands of N, O and F, is left out, so its count can be short.", "In our tests against measurement (in arXiv:1505.05245 and arXiv:2007.11150), r²SCAN put the d states of Zn and Cd 1.6 to 3.2 eV too high.", "Energies are from the valence-band top, and states are counted down to −12 eV, or −17 for K 3p and Zn 3d. A shell may have gaps between its marks, so its centre is a mean and needn't be a level. Weight in a distant band can pull a mark far out, and the centre too.", "The shares of the highest filled and the lowest empty state are means over any states that are degenerate with them. Those within 0.3 eV can differ, since a flatter band nearby can outweigh that state.", "The rest of the states lies in shells that aren't named, such as most elements' outer s, or in no orbital, as between the atoms. Most metals' empty p shells aren't projected on, so their neighbours' counts and shares take in part of that weight.", "The remaining notes are on the crystal's structure and ground state.", "In a wide-gap oxide of Ti, V, Nb, Ta, Mo or W, the gap in r²SCAN is typically 0 to 15% below the measured edge of absorption, by our tests."], "values": {"filled_shells": {"K 3p": {"electrons_per_atom": 6.0, "centre_eV": -10.98, "lower_mark_eV": -11.2, "upper_mark_eV": -10.8}, "Zn 3d": {"electrons_per_atom": 9.9, "centre_eV": -3.85, "lower_mark_eV": -4.9, "upper_mark_eV": -1.6}, "Mo 4d": {"electrons_per_atom": 3.4, "centre_eV": -3.66, "lower_mark_eV": -5.0, "upper_mark_eV": -2.4}, "O 2p": {"electrons_per_atom": 4.9, "centre_eV": -2.07, "lower_mark_eV": -4.6, "upper_mark_eV": -0.4}}, "shares_within_0.3_eV_of_the_valence_band_top_percent": {"O 2p": 82, "Zn 3d": 14, "Mo 4d": 1, "the rest": 2}, "shares_within_0.3_eV_of_the_conduction_band_bottom_percent": {"Mo 4d": 55, "O 2p": 31, "the rest": 13}, "shares_of_the_highest_filled_state_percent": {"O 2p": 81, "Zn 3d": 16, "Mo 4d": 1, "the rest": 2}, "shares_of_the_lowest_empty_state_percent": {"Mo 4d": 55, "O 2p": 31, "the rest": 14}}, "structure": {"cell": {"a": 6.985, "b": 9.062, "c": 20.334, "beta": 108.45}, "sites": [["K", "4e", 0.1054, 0.1197, 0.2892], ["K", "4e", 0.2982, 0.524, 0.0982], ["Zn", "4e", 0.2288, 0.1377, 0.1364], ["Zn", "4e", 0.4368, 0.5968, 0.5624], ["Mo", "4e", 0.0848, 0.1639, 0.9653], ["Mo", "4e", 0.3006, 0.7203, 0.3985], ["Mo", "4e", 0.4445, 0.6819, 0.7255], ["O", "4e", 0.0371, 0.1939, 0.4062], ["O", "4e", 0.055, 0.6528, 0.355], ["O", "4e", 0.1367, 0.2438, 0.5459], ["O", "4e", 0.1413, 0.5489, 0.5601], ["O", "4e", 0.2819, 0.6798, 0.2324], ["O", "4e", 0.3012, 0.0661, 0.9596], ["O", "4e", 0.3199, 0.5085, 0.7155], ["O", "4e", 0.3275, 0.6093, 0.8637], ["O", "4e", 0.3335, 0.1871, 0.7006], ["O", "4e", 0.3389, 0.751, 0.4886], ["O", "4e", 0.4868, 0.2213, 0.8508], ["O", "4e", 0.4962, 0.6021, 0.3872]], "relaxed_in": "r²SCAN", "starting_structure": "a calculated one from the Materials Project"}, "ground_state": {"method": "r²SCAN", "program": "our DFT code", "energy_above_hull_meV_per_atom": 0, "magnetic_order": "none"}, "notes_on_the_results": {"notes": ["The highest energy at which K 3p holds most of the states is −10.74 eV, and the next band begins 5.20 eV above that."]}, "run_times": {"this_property": ["Our DFT code, r²SCAN single point with density of states (76 atoms, 36 k-points, 144-point k-mesh for the density of states): 12 min on 16 vCPUs (Intel Xeon)."]}}